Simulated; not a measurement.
{"formula": "Sr3Ni2In3", "space_group": "Cmcm", "property": "electric field gradients and quadrupole couplings", "method": {"name": "r²SCAN", "program": "our DFT code", "known_error": "In our tests on 74 crystals, 83 quadrupole couplings of various elements lay typically 10% from the measured ones, and within 25% four times in five, though small ones can be far off."}, "notes": ["The gradients are for atoms at rest. Vzz is the tensor's principal value of largest size. A coupling is the size of eQVzz/h, for the isotope's tabulated quadrupole moment Q (Stone, IAEA, INDC(NDS)-0833, 2021). A site's number counts its element's sites in the structure's order.", "Spin–orbit coupling is left out, which can move the gradients at and beside In. In our tests it moved some heavy elements' by next to nothing, and Bi's in Bi₂Se₃ by over half.", "The gradient at Ni is less sure than the known error says. In our repeats of gradients over 0.3 × 10²¹ V/m² that passed our other checks, our DFT code's and VASP's sizes differed by over a quarter at 17 of 48 sites of Ni and 12 of 44 of Ir, against 4% of all others."], "caution": "Some of these results are doubtful; see the notes after them.", "structure": {"cell": {"a": 4.384, "b": 11.834, "c": 16.608}, "sites": [["Sr", "4c", 0, 0.1472, 0.25], ["Sr", "8f", 0, 0.4441, 0.106], ["Ni", "8f", 0, 0.2638, 0.6112], ["In", "4c", 0, 0.8505, 0.25], ["In", "8f", 0, 0.169, 0.0392]], "relaxed_in": "r²SCAN", "starting_structure": "a calculated one from the Alexandria database"}, "values": {"sites": {"Sr1": {"Vzz_1e21_V_per_m2": 1.99, "asymmetry": 0.96, "isotope": "87Sr", "quadrupole_coupling_size_MHz": 14.7, "highest_NQR_line_MHz": 2.25}, "Sr2": {"Vzz_1e21_V_per_m2": 3.88, "asymmetry": 0.39, "isotope": "87Sr", "quadrupole_coupling_size_MHz": 28.6, "highest_NQR_line_MHz": 4.71}, "Ni": {"Vzz_1e21_V_per_m2": -0.71, "asymmetry": 0.77, "isotope": "61Ni", "quadrupole_coupling_size_MHz": 2.79, "highest_NQR_line_MHz": 1.53}, "In1": {"Vzz_1e21_V_per_m2": 16.8, "asymmetry": 0.34, "Vzz_axis": "along a", "isotope": "115In", "quadrupole_coupling_size_MHz": 314, "highest_NQR_line_MHz": 51.8}, "In2": {"Vzz_1e21_V_per_m2": 7.2, "asymmetry": 0.17, "Vzz_axis": "at 68° to its shortest bond (to Ni)", "isotope": "115In", "quadrupole_coupling_size_MHz": 134, "highest_NQR_line_MHz": 22.3}}}, "ground_state": {"method": "r²SCAN", "program": "our DFT code", "energy_above_hull_meV_per_atom": 89, "magnetic_order": "none"}, "notes_on_the_results": {"notes": ["By Löwdin's projections, In1's p orbital along the axis of Vzz holds 0.69 electrons, and the two across it 0.90 each on average; In2's p orbital along the axis of Vzz holds 0.73 electrons, and the two across it 0.77 each on average. These counts move charge from anions to cations, so they compare only between sites with like neighbours, and to about 0.03 electron. In our tests such counts followed large changes of a gradient, but not always those of about 10%.", "At Sr1, Sr2 and Ni, a coarser mesh of k-points may change the gradient by up to a quarter, or by 0.04 × 10²¹ V/m² where it is small.", "Where the asymmetry is near 1, Vzz's sign and axis say little.", "The remaining notes are on the crystal's structure and ground state.", "Another structure of this formula, one from Alexandria in space group C2/m, lies 47 meV per atom below the crystal."]}, "run_times": {"this_property": ["Our DFT code, r²SCAN single point with electric field gradients, 2 runs (16 atoms): 31 s (216 k-points) and 32 s (480 k-points) on 16 vCPUs (Intel Xeon).", "Our DFT code, r²SCAN single point (16 atoms, 216 k-points): 35 s on 16 vCPUs (Intel Xeon).", "Together these used 26 vCPU-minutes."]}}